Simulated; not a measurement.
{"formula": "AgCuF4", "space_group": "C2/c", "property": "band gap under pressure", "method": {"name": "r²SCAN, from cells of slightly less and more volume with the shape and atoms relaxed, at 0 K", "program": "dft", "known_error": "In our tests of r²SCAN on nine mostly stiff crystals without moments, the gap's dE/d ln V was on average 1.0 eV from the measured one and its dE/dP 7 meV per GPa, though a soft crystal's error per GPa can be many times that."}, "caution": "Some of these results are doubtful; see the notes after them.", "values": {"gap_slope_with_pressure_meV_per_GPa": -35.6, "gap_slope_with_log_volume_eV": 2.09, "least_direct_gap_slope_with_log_volume_eV": 0.6, "hydrostatic_bulk_modulus_GPa": 58.8}, "structure": {"cell": {"a": 6.941, "b": 10.234, "c": 5.447, "beta": 128.62}, "sites": [["Ag", "4e", 0, 0.1324, 0.25], ["Cu", "4e", 0, 0.61, 0.25], ["F", "8f", 0.1533, 0.2689, 0.6886], ["F", "8f", 0.2112, 0.4896, 0.2959]], "relaxed_in": "r²SCAN", "starting_structure": "a calculated one from the Alexandria database"}, "ground_state": {"method": "r²SCAN", "program": "dft", "energy_above_hull_meV_per_atom": 76, "band_gap_eV": 0.41, "magnetic_order": "none"}, "notes_on_the_results": {"notes": ["With 2% less and more volume (steps of 0.02 in ln V), and the shape and atoms relaxed, the pressure changes by +1.27 and −1.08 GPa, which is a bulk modulus of 58.8 GPa. Each 1% of volume changes a by 0.09%, b by 0.37% and c by 0.35%, and the angles too.", "The r²SCAN gap changes by −41 meV when squeezed and by +43 meV when stretched, so dE/d ln V is 2.09 eV and dE/dP is −35.6 meV per GPa.", "The least direct gap changes by −11 meV when squeezed and by +13 meV when stretched, so its dE/d ln V is 0.60 eV and its dE/dP is −10.2 meV per GPa.", "A slope of under 1 eV in the volume is within the method's error, so even its sign is unsure.", "The remaining notes are on the crystal's structure and ground state.", "Another structure of this formula, one built by analogy with a form of AgAuF₄, in space group I4/mcm, lies 28 meV per atom below the crystal.", "In r²SCAN, a gap as narrow as this crystal's is often half the real one, or less."]}, "run_times": {"this_property": ["r²SCAN relaxation in a fixed cell, 9 runs (12 atoms, 288 k-points): from 10 s (3 steps) to 25 s (5 steps) on 16 vCPUs, summing to 2.5 min.", "r²SCAN single point with band energies, 3 runs (12 atoms, 175 k-points, bands at 80 k-points): 8 to 10 s each on 16 vCPUs (Intel Xeon), summing to 27 s.", "Together these used 48 vCPU-minutes."]}}